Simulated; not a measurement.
{"formula": "TlAgMoCl6", "space_group": "P2_1", "property": "a calculation that gave no result", "of": {"calculation": "a fit to the energies of spin orders", "settings": {"transition": "Curie"}}, "method": {"name": "a fit to the energies of spin orders, for the crystal as relaxed in r²SCAN+U+rVV10 (U = 2.7 eV on Mo)", "program": "The DFT code for the ground state"}, "notes": ["The remaining notes are on the crystal's structure and ground state.", "r²SCAN+U+rVV10 can choose the wrong magnetic order, or give one to a crystal that really has none.", "With a U, an order of the d orbitals can distort a crystal far more than it really does."], "caution": "The crystal's structure or ground state is in some doubt; see the notes after the results.", "structure": {"cell": {"a": 6.346, "b": 10.852, "c": 6.701, "beta": 90.28}, "sites": [["Tl", "2a", 0.0107, 0, 0.2377], ["Ag", "2a", 0.4539, 0.85, 0.7135], ["Mo", "2a", 0.4088, 0.6783, 0.2061], ["Cl", "2a", 0.1217, 0.7678, 0.0136], ["Cl", "2a", 0.2039, 0.7191, 0.5088], ["Cl", "2a", 0.2322, 0.4749, 0.1838], ["Cl", "2a", 0.2972, 0.0611, 0.6358], ["Cl", "2a", 0.413, 0.1592, 0.1145], ["Cl", "2a", 0.4212, 0.3719, 0.7209]], "relaxed_in": "r²SCAN+U+rVV10 (U = 2.7 eV on Mo)", "starting_structure": "a calculated one from the Alexandria database"}, "ground_state": {"method": "r²SCAN+U+rVV10", "program": "dft", "energy_above_hull_meV_per_atom": 54, "magnetic_order": "ferrimagnetic"}, "notes_on_the_results": {"notes": ["The calculation in r²SCAN+U+rVV10 (U = 2.7 eV on Mo) gave no ordering temperature. The couplings were to be fitted to the energies of collinear orders. 13 runs were made, in cells of up to 72 atoms, of which 8 are left out, for moments that changed their sizes or directions. The k-meshes have 24 to 48 points. That leaves too few to fix the couplings, so there are no values. Spins that turn over or change size with their order don't follow a Heisenberg model.", "The remaining notes are on the crystal's structure and ground state.", "The crystal's relaxation began in space group P312 with 9 atoms in the primitive cell, and didn't keep that symmetry.", "The gap in r²SCAN+U+rVV10 may be too narrow, but a U on Mo or W can also open a gap in a crystal that is really a metal."]}, "run_times": {"this_calculation": ["r²SCAN+U+rVV10 single point, 13 runs (spin-polarised): from 90 s (36 atoms, 48 k-points) to 5.7 min (72 atoms, 24 k-points) on 16 vCPUs (Intel Xeon), summing to 33 min."]}}